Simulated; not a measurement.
{"formula": "BaO", "space_group": "Fm-3m", "property": "the elastic constants, and the bulk, shear and Young's moduli", "method": {"name": "small strains, starting from the crystal as relaxed in revTPSS", "program": "VASP 6.6.1", "run_in": "revTPSS", "as_run": ["VASP strained the relaxed crystal, in revTPSS."], "in_general": "The cell is strained slightly along each independent direction, its atoms are relaxed, and the elastic constants are read from the stresses, in the ground state's own method and magnetic order. The moduli are Hill's means for a dense polycrystal at 0 K. They say how a perfect crystal gives at first, and nothing of when it yields or breaks. Our DFT code, VASP or ABINIT gives the forces and stresses, and our own scripts fit the constants to them. Outside our DFT code they also relax the atoms, and they correct VASP's stress for its cutoff."}, "notes": ["VASP strained the relaxed crystal, in revTPSS."], "structure": {"cell": {"a": 5.542}, "sites": [["Ba", "4a", 0, 0, 0], ["O", "4b", 0.5, 0.5, 0.5]], "relaxed_in": "revTPSS", "starting_structure": "a measured one from the Crystallography Open Database"}, "values": {"bulk_modulus_in_GPa": 73, "shear_modulus_in_GPa": 36, "Young's_modulus_in_GPa": 93}, "notes_on_the_results": {"notes": ["Elastic constants in GPa (atoms relaxed under strains of about 1%): C₁₁ = 129, C₁₂ = 45.6, C₄₄ = 32.6.", "A polycrystal, by Hill's mean: bulk modulus 73.4 GPa, shear modulus 36.0 GPa, Young's modulus 92.8 GPa, Poisson's ratio 0.29."]}, "run_times": {"this_calculation": ["The learned potential PET-OMat, finite-difference Hessian to precondition DFT's relaxation, 2 runs (2 atoms): 1 s each on 4 vCPUs (AMD EPYC).", "VASP, revTPSS relaxation in a fixed cell for the elastic constants, 2 runs (2 atoms, 432 k-points, 1 step): 34 to 39 s each on 4 vCPUs (AMD EPYC).", "Together these used 5.0 vCPU-minutes."]}}